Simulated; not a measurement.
{"formula": "CoRuO4", "space_group": "I4_1md", "property": "Bader charges", "method": {"name": "r²SCAN+U (U = 2.3 eV on Co), with Bader's analysis of the density", "program": "our DFT code", "known_error": "In our tests on over 100 crystals, our DFT code's and VASP's mean charges of an element differed by 0.01 e in the median, and by about 0.3 e at most, in perchlorates, where our DFT code's match a calculation with all the electrons."}, "notes": ["A Bader charge is not an oxidation state: in a salt it's usually smaller, and in an alloy it also counts how the atoms share the space.", "Our own script averages the atoms' charges, and gives any maximum of the density on a bond between two like atoms of a non-metal or metalloid to those atoms.", "Electrons between the atoms, as in an electride, count as an atom's unless the density has a maximum there.", "The remaining notes are on the crystal's structure and ground state.", "r²SCAN+U can choose the wrong magnetic order, or give one to a crystal that really has none."], "caution": "The crystal's structure or ground state is in some doubt; see the notes after the results.", "values": {"mean_charges_e": {"Co": 1.58, "Ru": 2.06, "O": -0.91}, "mean_basin_volumes_Å3": {"Co": 7.1, "Ru": 9.8, "O": 10.1}}, "structure": {"cell": {"a": 6.226, "c": 5.913}, "sites": [["Co", "4a", 0, 0, 0], ["Ru", "4a", 0, 0, 0.4951], ["O", "8b", 0, 0.1953, 0.2446], ["O", "8b", 0, 0.1951, 0.755]], "relaxed_in": "r²SCAN+U (U = 2.3 eV on Co)", "starting_structure": "a calculated one from the Alexandria database"}, "ground_state": {"method": "r²SCAN+U", "program": "our DFT code", "energy_above_hull_meV_per_atom": 37, "magnetic_order": "ferromagnetic"}, "notes_on_the_results": {"notes": ["The remaining notes are on the crystal's structure and ground state.", "Another structure of this formula, one from our own calculations in space group Cmmm, lies 8 meV per atom below the crystal.", "The crystal comes out as a metal with its U, which suits insulators: a U favours moments, and an order of charges or orbitals that would open a gap can be missed.", "The ground state leaves out spin–orbit coupling, which is strong on Ru, and can change or remove the moments, and with them the order and any gap."]}, "run_times": {"this_property": ["Our DFT code, r²SCAN+U single point with Bader charges (12 atoms, 768 k-points, spin-polarised): 37 s on 16 vCPUs (AMD EPYC)."]}}